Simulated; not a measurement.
{"formula": "Hf2Si", "space_group": "I4/mcm", "property": "surface energy and work function", "of": {"face": "(1 1 0)", "terminations": ["2 Hf, with Hf at 1.45 Å beneath it as cut", "Hf, with 2 Si at 0.86 Å beneath it as cut"]}, "method": {"name": "r²SCAN on a slab", "program": "dft", "known_error": "In our r²SCAN tests, work functions were 0.2 eV too low on average and up to 0.7 (37 faces of 16 crystals), and five elements' mean surface energies within 21% of measurement; compounds' are untested."}, "notes": ["The surface stress is rough: in our test on one face of a metal, it went from 0.8 to 1.9 N/m with the mesh and the thickness.", "The cut breaks 37.5 Hf–Hf (2.91 to 3.50 Å) and 16.7 Hf–Si (2.79 Å) bonds per nm², for the two new faces together.", "The slab's two sides differ, so its energy and stress are their means, and any pair of numbers is in the order of the terminations.", "The slab is bare and stoichiometric. A learned potential (PET-OMat) chose its cut and starting positions, from which r²SCAN relaxed it, with its middle held. A reconstruction may have been missed, and no other thickness was tried.", "The values leave out spin–orbit coupling."], "values": {"mean_surface_energy_J_per_m2": 2.66, "work_function_eV": [3.45, 3.08], "mean_tensile_surface_stress_averaged_over_directions_N_per_m": 1.5, "outer_atoms_move_out_from_slab_middle_A": [{"Hf": -0.12}, {"Hf": -0.21}]}, "structure": {"cell": {"a": 6.556, "c": 5.171}, "sites": [["Hf", "8h", 0.1568, 0.6568, 0], ["Si", "4a", 0, 0, 0.25]], "relaxed_in": "r²SCAN", "starting_structure": "a calculated one from the Materials Project", "slab": {"atoms": 18, "thickness_A": 13.9, "surface_cell": {"a": 5.17, "b": 5.31, "gamma": 60.9}}}, "ground_state": {"method": "r²SCAN", "program": "dft", "energy_above_hull_meV_per_atom": 0, "magnetic_order": "none"}, "run_times": {"this_property": ["The learned potential PET-OMat, first guess at the structure, which DFT may not use (6 atoms): 7 s on 4 vCPUs (Intel Xeon).", "The learned potential PET-OMat, screening and relaxations of candidate slabs, 4 runs (at most 112 atoms): from 22 s (1 face) to 67 s (13 faces) on 16 vCPUs, summing to 2.6 min.", "r²SCAN relaxation in a fixed cell, 3 runs (cell with vacuum): from 80 s (18 atoms, 49 k-points, 4 steps) to 7.4 min (24 atoms, 49 k-points, 5 steps) on 16 vCPUs, summing to 11 min.", "r²SCAN single point, 3 runs (cell with vacuum): from 65 s (18 atoms, 121 k-points) to 90 s (24 atoms, 121 k-points) on 16 vCPUs (AMD EPYC), summing to 3.7 min.", "r²SCAN single point, 3 runs (6 atoms): from 61 s (1,694 k-points) to 2.3 min (1,980 k-points) on 4 vCPUs (AMD EPYC), summing to 4.3 min.", "Together these used 4.9 vCPU-hours.", "These runs were for 3 cuts of its faces together."]}}